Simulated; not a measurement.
{"formula": "KCu2TcCl8", "space_group": "P-1", "property": "refractive index and optical absorption", "method": {"name": "r²SCAN+rVV10 by independent particles, moved to HSE06's gap, without excitons, local fields, phonons or spin–orbit coupling", "program": "dft", "known_error": "We have no test on magnets, and in our tests on 54 other crystals with direct gaps over 1.2 eV, it missed the refractive index measured below the gap by 3% on average."}, "notes": ["The onsets share the error of HSE06's gap. In our tests on 44 magnetic insulators of 3d metals, HSE06 missed the measured gap, mostly an edge of absorption, by 0.7 eV on average, and was usually too wide.", "The remaining notes are on the crystal's structure and ground state.", "r²SCAN binds monovalent Cu in halides too weakly against divalent Cu and the metal, by 0.3 to 0.5 eV for each Cu atom in our tests against measurement. So it makes the real CuCl, CuBr and CuI unstable, and halides with less Cu too stable.", "Without a U, the gap in r²SCAN+rVV10 of a compound with moments on an open d shell can be several times too narrow.", "r²SCAN+rVV10 can choose the wrong magnetic order, or give one to a crystal that really has none."], "caution": "Some of these results are doubtful; see the notes after them.", "structure": {"cell": {"a": 5.98, "b": 6.45, "c": 8.125, "alpha": 72.09, "beta": 81.18, "gamma": 83.93}, "sites": [["K", "1a", 0, 0, 0], ["Cu", "2i", 0.4879, 0.5163, 0.8116], ["Tc", "1g", 0, 0.5, 0.5], ["Cl", "2i", 0.0901, 0.5114, 0.7739], ["Cl", "2i", 0.1619, 0.8323, 0.3618], ["Cl", "2i", 0.352, 0.3036, 0.4558], ["Cl", "2i", 0.5005, 0.7714, 0.9539]], "relaxed_in": "r²SCAN+rVV10", "starting_structure": "a calculated one from the Alexandria database"}, "values": {"refractive_index_at_long_wavelengths": 2.28, "electronic_permittivity": 5.19, "refractive_index_at_589_nm": 2.19, "refractive_index_at_589_nm_by_polarisation": {"at 9° from b": 2.01, "nearly perpendicular to the ab plane": 2.09, "at 7° from a": 2.46}, "birefringence_at_long_wavelengths": 0.492, "birefringence_at_589_nm": 0.45, "abbe_number": null, "onset_of_direct_absorption_at_1_per_μm_eV": 1.0, "onset_above_band_gap_eV": 0.02, "onset_of_direct_absorption_at_10_per_μm_eV": 1.04, "direct_absorption_at_589_nm_per_μm": 3.0, "efficiency_of_an_ideal_solar_cell_0.5_μm_thick_by_direct_absorption_percent": 28.2}, "ground_state": {"method": "r²SCAN+rVV10", "program": "dft", "energy_above_hull_meV_per_atom": 37, "magnetic_order": "antiferromagnetic"}, "notes_on_the_results": {"notes": ["Every transition is moved up by 0.60 eV, which makes the least direct gap 1.00 eV, as in HSE06. That is also its band gap, to within 0.02 eV.", "The transition across r²SCAN+rVV10's least direct gap is weak: its Kane energy 2|p|²/m is 0.06 eV, as a mean over polarisations. The first transition at that point whose mean Kane energy is 1 eV or more lies 2.96 eV higher. But absorption is strong just above that gap, so the transition across the least direct gap doesn't describe the edge.", "The polarisations' onsets lie close together: their spread, from where one reaches 1 per μm to where all do, is 0.08 eV.", "Up to 8 eV, the mean ε₂, smoothed by 0.1 eV, has 5 peaks, of which the lowest in energy and the most prominent are 4.7 at 1.1 eV, 1.7 at 2.8 eV, 2.9 at 3.9 eV and 2.7 at 6.1 eV.", "Light of 589 nm lies above the direct gap, so the index there is the real part of a complex one, which we haven't tested and which can change fast with the wavelength. The mean index doesn't rise from 656 nm to 486, where it is 2.10 and 1.99, so it has no Abbe number.", "Sunlight (AM1.5G) offers 49.4 mA/cm² above the band gap of 0.98 eV, of which a film 500 nm thick on a mirror, with no reflection at its front, absorbs 44.5. With only the radiative loss of a perfect absorber with that gap, a film's efficiency would be 28.2%. That is as uncertain as the absorption near the edge.", "The shift exceeds the gap that it corrects, so the strength of the absorption near the edge is uncertain. Where that absorption is strong, the index is uncertain too, even at long wavelengths. In a magnet one shift for all transitions is crude, and those within an ion's own shell, which colour many such crystals, are missing."]}, "run_times": {"this_property": ["HSE06 single point with band energies, 2 runs (24 atoms, 18 k-points, bands at 7 k-points, spin-polarised): 96 s to 1.9 min each on 32 vCPUs (Intel Xeon).", "PBEsol+U single point, 6 runs (24 atoms, 6 k-points, spin-polarised): 12 to 27 s each on 4 vCPUs (Intel Xeon), summing to 2.1 min.", "PBEsol+U search for the lowest filling of the orbitals (24 atoms, 6 k-points, spin-polarised, light settings): 24 s on 4 vCPUs (Intel Xeon).", "r²SCAN+rVV10 single point with independent-particle optics (24 atoms, 180 k-points, 236 bands, k·p interpolation between the k-points, spin-polarised): 6.2 min on 16 vCPUs (Intel Xeon).", "r²SCAN+rVV10 single point with independent-particle optics (24 atoms, 180 k-points, 1 k-point for the optics, 40 empty bands, spin-polarised): 4.3 min on 16 vCPUs (Intel Xeon).", "Together these used 4.9 vCPU-hours."]}}